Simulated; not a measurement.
{"material": "AlN with In on 16.7% of the cation sites, with the dopants filling adjacent basal planes in turn, stress-free", "series": ["AlN with 8 In on cation sites, in a cell of 48 formula units, stress-free: the dopants' arrangement changes", "AlN with 8 X on cation sites, in a cell of 48 formula units, with the dopants filling adjacent basal planes in turn, stress-free: the element X changes", "AlN with n In on cation sites, in a cell of 48 formula units, with the dopants filling adjacent basal planes in turn, stress-free: the number n changes"], "method": "Plane-wave PAW DFT in our DFT code, with static nuclei, in a neutral periodic cell of 48 formula units, Al40In8N48. Structures were searched with the learned potential PET-MAD, which also proposed the steps, and relaxed on r²SCAN+rVV10's forces at the k-point (¼, ¼, ¼). Values in r²SCAN, PBEsol and LDA are each relaxed again in that functional, on its own lattice, and HSE06's are single points on the r²SCAN+rVV10 structures. Energies, gaps and charges are taken on four k-points that include Γ, after a search for lower electronic states, which also tries spin in the main method, and in the others if the gap is narrow. A gap is between the last filled and the first empty level there, a defect's included. The smooth cutoff is centred at 570 eV, or 510 eV in HSE06. The cell's size and c/a are free, and it keeps its hexagonal or cubic shape. Coordinations are Hoppe's effective ones, with their weighted bond lengths. The layered structure is the wurtzite's own cell, relaxed with each column's mean buckling held at zero, so it needn't be a minimum. Rock salt and zinc blende have a quasi-random arrangement of their own. Two cells' levels are lined up by the mean electrostatic potential at their N atoms. There is no vibrational, surface or interface energy.", "known_errors": ["The checks against measurements give mean differences, for r²SCAN+rVV10 unless another method is named. Our marks were set beforehand. A value's is in brackets, and changes between compositions or stresses have to be within 50% of their size, with 80% going the right way.", "The lattice constant a, against AlScN and GaScN films: 0.8% off on 13 values (mark 1%); the changes are 31% off; 9 of 9 go the right way. This met our marks.", "The ratio c/a, against AlScN, AlBN, GaScN and ZnMgO films: 0.9% off on 20 values (mark 1.5%); the changes are 33% off; 12 of 12 go the right way. This met our marks.", "The HSE06 gap, against AlScN, AlBN, AlYN and ZnMgO films: 12% off on 13 values (mark 10%); the changes are 39% off; 7 of 8 go the right way. This missed our marks.", "The dopant's share past which rock salt is lower than wurtzite, against where it first appears in films: 33% off on 4 values (mark 25%). This missed our marks. It's 49% against 35 to 40% in AlScN, 37% against 58% in ZnMgO, and 19% against 30% in AlCrN.", "Other dopants weren't checked, nor the effects of vacancies or strain.", "VASP's r²SCAN+rVV10 differs by 1% on 7 energies (of 339 meV per formula unit on average).", "In undoped crystals, on 33 energies (of 350 meV per formula unit on average), the differences from the RPA are 3% for r²SCAN+rVV10, 5% for r²SCAN, 9% for PBEsol, 6% for LDA and 4% for HSE06.", "A doped cell's stress-free phases are searched twice, the second time harder. So a lower form may remain.", "Another quasi-random arrangement of the dopants changed 36 energies between phases by 5% on average, and 27 meV per formula unit at most."], "energy_over_the_wurtzite_phase_meV_per_formula_unit": {"layered hexagonal (held flat)": {"r²SCAN+rVV10": 323.3, "r²SCAN": 331.5, "PBEsol": 288.7, "LDA": 292.7, "HSE06": 319.8, "methods_agree_on_the_sign": "yes"}, "rock salt": {"r²SCAN+rVV10": 422.7, "r²SCAN": 467.0, "PBEsol": 346.7, "LDA": 342.2, "HSE06": 431.1, "methods_agree_on_the_sign": "yes"}, "zinc blende": {"r²SCAN+rVV10": -13.2, "r²SCAN": -12.6, "PBEsol": -12.5, "LDA": -13.8, "HSE06": -9.2, "methods_agree_on_the_sign": "yes"}}, "lowest_of_these": {"r²SCAN+rVV10": "zinc blende", "r²SCAN": "zinc blende", "PBEsol": "zinc blende", "LDA": "zinc blende", "HSE06": "zinc blende"}, "changes": {"from": "AlN with In on 16.7% of the cation sites, stress-free", "the wurtzite phase's own energy, in meV per formula unit": {"r²SCAN+rVV10": 46.7, "r²SCAN": 46.6, "PBEsol": 42.2, "LDA": 43.0, "HSE06": 47.0, "methods_agree_on_the_sign": "yes"}, "the layered hexagonal (held flat) phase's energy over the wurtzite phase's, in meV per formula unit": {"r²SCAN+rVV10": 11.0, "r²SCAN": 9.7, "PBEsol": 9.4, "LDA": 9.6, "HSE06": 7.2, "methods_agree_on_the_sign": "yes"}, "the rock salt phase's energy over the wurtzite phase's, in meV per formula unit": {"r²SCAN+rVV10": -46.7, "r²SCAN": -46.6, "PBEsol": -42.2, "LDA": -43.0, "HSE06": -47.0, "methods_agree_on_the_sign": "yes"}, "the zinc blende phase's energy over the wurtzite phase's, in meV per formula unit": {"r²SCAN+rVV10": -46.7, "r²SCAN": -46.6, "PBEsol": -42.1, "LDA": -43.0, "HSE06": -47.0, "methods_agree_on_the_sign": "yes"}, "the wurtzite phase's gap, in eV": {"r²SCAN+rVV10": -0.7, "r²SCAN": -0.68, "PBEsol": -0.63, "LDA": -0.67, "HSE06": -0.68, "methods_agree_on_the_sign": "yes"}, "the wurtzite phase's last filled and first empty levels, in eV": {"HSE06": [0.51, -0.17]}}, "phases": {"wurtzite": {"search": "PET-MAD relaxed 51 starts, of which 51 kept this phase, and r²SCAN+rVV10 refined 2.", "r²SCAN+rVV10": {"a_A": 3.169, "c_A": 5.13, "c_over_a": 1.619, "mean_u": 0.3777, "least_and_most_buckling_of_a_column_A": [0.53, 0.7], "volume_per_cation_site_A3": 22.31, "by_element": {"Al": {"coordination": 4.0, "bond_A": 1.906, "bader_charge_e": 2.5}, "In": {"coordination": 4.0, "bond_A": 2.088, "bader_charge_e": 1.54}, "N": {"coordination": 3.9, "bond_A": 1.924, "bader_charge_e": -2.34}}}, "r²SCAN": {"a_A": 3.174, "c_A": 5.137}, "PBEsol": {"a_A": 3.177, "c_A": 5.138}, "LDA": {"a_A": 3.151, "c_A": 5.098}, "gap_eV": {"r²SCAN+rVV10": 2.72, "r²SCAN": 2.74, "PBEsol": 2.21, "LDA": 2.38, "HSE06": 3.52}}, "layered hexagonal (held flat)": {"r²SCAN+rVV10": {"a_A": 3.373, "c_A": 4.322, "c_over_a": 1.281, "mean_u": 0.5, "least_and_most_buckling_of_a_column_A": [0.0, 0.0], "volume_per_cation_site_A3": 21.29, "by_element": {"Al": {"coordination": 4.5, "bond_A": 1.964, "bader_charge_e": 2.51}, "In": {"coordination": 4.2, "bond_A": 2.074, "bader_charge_e": 1.68}, "N": {"coordination": 4.3, "bond_A": 1.976, "bader_charge_e": -2.38}}}, "r²SCAN": {"a_A": 3.376, "c_A": 4.336}, "PBEsol": {"a_A": 3.382, "c_A": 4.331}, "LDA": {"a_A": 3.356, "c_A": 4.29}, "gap_eV": {"r²SCAN+rVV10": 2.88, "r²SCAN": 2.89, "PBEsol": 2.33, "LDA": 2.54, "HSE06": 3.66}, "last_filled_and_first_empty_levels'_shifts_from_the_wurtzite_phase_eV": {"HSE06": [0.33, 0.47]}}, "rock salt": {"search": "PET-MAD relaxed 51 starts, of which 51 kept this phase, and r²SCAN+rVV10 refined 2.", "r²SCAN+rVV10": {"a_A": 4.162, "volume_per_cation_site_A3": 18.02, "by_element": {"Al": {"coordination": 5.8, "bond_A": 2.049, "bader_charge_e": 2.53}, "In": {"coordination": 5.9, "bond_A": 2.188, "bader_charge_e": 1.74}, "N": {"coordination": 5.7, "bond_A": 2.066, "bader_charge_e": -2.4}}}, "r²SCAN": {"a_A": 4.168}, "PBEsol": {"a_A": 4.171}, "LDA": {"a_A": 4.137}, "gap_eV": {"r²SCAN+rVV10": 4.23, "r²SCAN": 4.2, "PBEsol": 3.39, "LDA": 3.47, "HSE06": 4.88}, "last_filled_and_first_empty_levels'_shifts_from_the_wurtzite_phase_eV": {"HSE06": [0.11, 1.48]}}, "zinc blende": {"search": "PET-MAD relaxed 51 starts, of which 51 kept this phase, and r²SCAN+rVV10 refined 2.", "r²SCAN+rVV10": {"a_A": 4.464, "volume_per_cation_site_A3": 22.24, "by_element": {"Al": {"coordination": 4.0, "bond_A": 1.9, "bader_charge_e": 2.49}, "In": {"coordination": 4.0, "bond_A": 2.118, "bader_charge_e": 1.52}, "N": {"coordination": 3.8, "bond_A": 1.918, "bader_charge_e": -2.33}}}, "r²SCAN": {"a_A": 4.47}, "PBEsol": {"a_A": 4.473}, "LDA": {"a_A": 4.438}, "gap_eV": {"r²SCAN+rVV10": 3.19, "r²SCAN": 3.19, "PBEsol": 2.63, "LDA": 2.83, "HSE06": 3.95}, "last_filled_and_first_empty_levels'_shifts_from_the_wurtzite_phase_eV": {"HSE06": [-0.51, -0.07]}}}, "r²SCAN+rVV10_structure_of_the_wurtzite_phase": {"cell_A": [[9.507, 0.0, 0.0], [0.0, 10.977, 0.0], [0.0, 0.0, 10.26]], "fractional_positions": {"Al": "0.9990 0.0072 0.9963; 0.1620 0.2468 0.9964; 0.9995 0.1671 0.2475; 0.1666 0.4140 0.2598; 0.9997 0.0031 0.4997; 0.1642 0.2484 0.4995; 0.9994 0.1674 0.7477; 0.1653 0.4132 0.7398; 0.0001 0.6656 0.2655; 0.1641 0.9186 0.2601; 0.9985 0.4973 0.4994; 0.1660 0.7518 0.5006; 0.0002 0.6657 0.7356; 0.1639 0.9196 0.7402; 0.3318 0.1685 0.2596; 0.5020 0.4181 0.2591; 0.3323 0.0012 0.5006; 0.5003 0.2507 0.5000; 0.3310 0.1681 0.7404; 0.5019 0.4181 0.7405; 0.3328 0.6667 0.2653; 0.5001 0.9167 0.2658; 0.3328 0.4985 0.5003; 0.5014 0.7487 0.5012; 0.3322 0.6669 0.7363; 0.5009 0.9166 0.7362; 0.8349 0.2498 0.9964; 0.6685 0.1681 0.2600; 0.8308 0.4149 0.2538; 0.6684 0.0010 0.5002; 0.8353 0.2500 0.4991; 0.6693 0.1677 0.7398; 0.8313 0.4145 0.7444; 0.6696 0.4959 0.9956; 0.6674 0.6642 0.2597; 0.8361 0.9175 0.2601; 0.6681 0.4987 0.5000; 0.8329 0.7505 0.5005; 0.6683 0.6638 0.7407; 0.8359 0.9186 0.7402", "In": "0.9965 0.4930 0.0023; 0.1629 0.7561 0.0029; 0.3311 0.0030 0.0023; 0.5024 0.2530 0.0002; 0.3305 0.4967 0.0009; 0.5036 0.7448 0.0022; 0.6722 0.0028 0.0037; 0.8359 0.7510 0.0016", "N": "0.9998 0.9995 0.1885; 0.1677 0.2502 0.1886; 0.9994 0.1671 0.4345; 0.1662 0.4143 0.4440; 0.9995 0.0041 0.6830; 0.1635 0.2477 0.6829; 0.9978 0.1693 0.9385; 0.1642 0.3982 0.9223; 0.0002 0.4997 0.2115; 0.1662 0.7503 0.2130; 0.9998 0.6656 0.4487; 0.1647 0.9187 0.4440; 0.9982 0.4970 0.6847; 0.1660 0.7528 0.6837; 0.0018 0.6612 0.9153; 0.1498 0.9296 0.9227; 0.3338 0.0001 0.2121; 0.5003 0.2504 0.2104; 0.3322 0.1680 0.4441; 0.5013 0.4175 0.4437; 0.3326 0.0010 0.6852; 0.5001 0.2502 0.6858; 0.3193 0.1768 0.9234; 0.5140 0.4266 0.9224; 0.3328 0.5005 0.2114; 0.4999 0.7499 0.2124; 0.3329 0.6665 0.4485; 0.5002 0.9167 0.4490; 0.3321 0.4981 0.6849; 0.5021 0.7484 0.6848; 0.3293 0.6676 0.9165; 0.5022 0.9169 0.9175; 0.6667 0.9998 0.2129; 0.8317 0.2497 0.1881; 0.6682 0.1679 0.4444; 0.8317 0.4150 0.4391; 0.6685 0.0010 0.6845; 0.8361 0.2499 0.6837; 0.6825 0.1743 0.9220; 0.8187 0.4058 0.9303; 0.6664 0.5001 0.1890; 0.8344 0.7496 0.2117; 0.6676 0.6647 0.4438; 0.8354 0.9175 0.4441; 0.6687 0.4985 0.6825; 0.8325 0.7513 0.6850; 0.6724 0.6494 0.9236; 0.8504 0.9251 0.9229"}}, "run_times": ["one phase's search with PET-MAD, and its r²SCAN+rVV10 relaxations in our DFT code, 4 runs (96 atoms): 101 to 213 s each on 8 vCPUs (AMD EPYC).", "one phase's search with PET-MAD, and its r²SCAN+rVV10 relaxations in our DFT code, 2 runs (96 atoms): 124 to 143 s each on 4 vCPUs (AMD EPYC).", "one route's r²SCAN+rVV10 relaxations and elastic bands in our DFT code, with starts and steps from PET-MAD (96 atoms): 989 s on 8 vCPUs (Intel Xeon).", "r²SCAN+rVV10 single points in our DFT code, with a search for lower electronic states and Bader charges (96 atoms): 624 s on 8 vCPUs (Intel Xeon).", "the phases, bands and saddle relaxed again in r²SCAN, in our DFT code, with steps from PET-MAD (96 atoms): 332 s on 8 vCPUs (Intel Xeon).", "r²SCAN single points in our DFT code, with a search for lower electronic states (96 atoms): 114 s on 8 vCPUs (Intel Xeon).", "the phases, bands and saddle relaxed again in PBEsol, in our DFT code, with steps from PET-MAD (96 atoms): 614 s on 8 vCPUs (Intel Xeon).", "PBEsol single points in our DFT code, with a search for lower electronic states (96 atoms): 136 s on 8 vCPUs (Intel Xeon).", "the phases, bands and saddle relaxed again in LDA, in our DFT code, with steps from PET-MAD (96 atoms): 249 s on 8 vCPUs (AMD EPYC).", "LDA single points in our DFT code, with a search for lower electronic states (96 atoms): 78 s on 8 vCPUs (Intel Xeon).", "HSE06 single points in our DFT code, with a search for lower electronic states (96 atoms): 784 s on 16 vCPUs (Intel Xeon)."]}